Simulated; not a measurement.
{"reaction": "ZrEt4 + HF → ZrEt3F + C2H6", "what": "Exchange of Et in tetraethylzirconium with HF, in the gas", "ligands": {"Et": "ethyl"}, "about": "Each species is calculated as one uncharged molecule in vacuum, in its lowest form found, whatever its form in a real solid, liquid or vapour. Molecules are chosen to fill series, and some have never been made.", "series": ["Exchange of Et in MEt4 with HF, in the gas", "Exchange of X in ZrX4 with HF, in the gas", "Exchange of Et in ZrEt4 with a co-reactant, in the gas"], "method": {"program": "The DFT code, in Gaussian basis sets, with all electrons and scalar relativity (X2C).", "structures": "Shapes, conformers and spins were searched with the learned potential OrbMol-v2. The lowest few of each spin were then relaxed in PBE0-D3(BJ), which also gave the harmonic vibrations. That used x2c-TZVPPall on C and H, and the energies' basis on other atoms.", "energies": "Single points on those structures, each with a search for lower electronic states, in x2c-TZVPPall (quadruple zeta from K on) with added diffuse functions, and with no counterpoise correction. Open shells are unrestricted, and so is a singlet where that lowers it. Each species has the spin that is lowest in ωB97M-V, which is the main method. ωB97M(2) is a double hybrid.", "CCSD(T)": "On restricted Hartree–Fock orbitals, in x2c-TZVPPall, plus MP2's change on going to x2c-QZVPPall with added diffuse functions. Hf to Hg instead have cc-pwCVTZ-PP and cc-pwCVQZ-PP, with core potentials. The valence is correlated, with any shells just under it, and the rest is frozen. It isn't extrapolated to a complete basis.", "thermal_terms": "An ideal gas at 1 bar, of rigid rotors with PBE0-D3(BJ)'s unscaled harmonic vibrations. The entropy of modes under about 100 cm⁻¹ is damped by Grimme's formula. Only one conformer counts, so entropies and free energies of floppy molecules are rough. All the methods share these terms, and the spin–orbit shift.", "charges_and_bond_orders": "Intrinsic charges and spin populations come from the DFT code's own form of intrinsic atomic orbitals, and bond orders are Wiberg–Mayer indices in similar orbitals.", "spin_orbit_coupling": "Its shift is that of self-consistent two-component PBE0, in a triple-zeta basis with spin–orbit core potentials on heavy atoms. A light degenerate radical has its first-order lowering instead, and a free F, Cl or Br atom has its hydride's shift plus that lowering (an atom's from the DFT code's built-in PBE atom)."}, "check_against_measurements": "This reaction counts as unchecked, as the check had too few cases like it. On 30 measured exchange enthalpies (nearly all the mean, per ligand, of replacing all of a centre's halides, methyls or hydrides with HF or water), ωB97M-V is off by a mean of 5 kJ/mol (11%), and passes the marks that were set beforehand.", "check_of_the_search": "Of 139 random reactions that were searched again, with 2.5 times the effort and other random starts, 0 of 263 species and 2 of 32 saddles came out over 4 kJ/mol lower. The largest fall in a barrier was 41 kJ/mol (13%). The reaction enthalpies moved by a mean of 0.1 kJ/mol (0.04%). That leaves out 1 whose repeat hadn't ended.", "products_less_reactants": {"enthalpy_at_298_K_kJ_per_mol": {"ωB97M-V": -250.5, "PBE0-D3(BJ)": -239.7, "r²SCAN-D4": -251.7, "ωB97M(2)": -251.9, "CCSD(T)": -242.6}, "agreement": "The 5 values agree on its sign. They span 12 kJ/mol, or 5% of ωB97M-V's.", "its_parts_kJ_per_mol": {"ωB97M-V electronic energy": -258.2, "spin–orbit shift": 0.1, "PBE0-D3(BJ) zero-point energy": 13.3, "heating to 298 K": -5.6}, "PBE0-D3(BJ)_entropy_at_298_K_J_per_mol_K": -8, "ωB97M-V_Gibbs_energy_at_1_bar_kJ_per_mol": {"298 K": -248, "500 K": -249, "700 K": -249}, "D3(BJ)_dispersion's_part_of_PBE0's_value_kJ_per_mol": 8.2}, "barrier": {"path": "One step, in the reactant's spin, in which one molecule of the co-reactant binds to the centre, and passes a hydrogen to the leaving ligand's donor atom. No other mechanism was searched, and one may be faster. Any complex of the two reactants isn't calculated here. Where a Lewis acid meets a base such as NH3 or H2O, the barrier from their complex can be higher by 100 kJ/mol or more.", "no_result": "In 32 tries the learned potential OrbMol-v2 found no saddle point that joins these reactants and products. That doesn't show that there is none."}, "species": [{"species": "ZrEt4", "name": "tetraethylzirconium", "formula": "C8H20Zr", "spin": "singlet", "starts_relaxed": {"by the learned potential": 32, "by DFT, until clearly higher": 3}, "in_PBE0-D3(BJ)": {"bonds_to_the_centre": [{"ligand": "Et", "count": 4, "distances_Å": {"Zr–C": 2.226}, "bond_order": 0.85, "relaxed_force_constant_N_per_m": 173, "ligand's_intrinsic_charge_e": -0.37}], "angles_degrees": {"C–Zr–C": [107, 110, 111]}, "centre's_charge_e": {"intrinsic": 1.46, "Bader": 2.18}, "dipole_moment_D": 0.13, "highest_filled_level_eV": -6.7, "orbital_gap_eV": 5.97, "zero_point_energy_kJ_per_mol": 660.4, "entropy_at_298_K_J_per_mol_K": 563, "strongest_harmonic_infrared_bands_[cm⁻¹,km/mol]": [[517, 74], [3014, 88], [3019, 99], [3072, 141], [3092, 122]], "atoms_Å": "Zr 0.000 0.000 0.000; C -2.932 0.388 1.115; C -2.007 0.963 0.045; H -3.157 -0.667 0.933; H -2.485 0.448 2.113; H -3.892 0.910 1.174; H -1.836 2.035 0.226; H -2.469 0.894 -0.949; C 0.646 1.942 2.470; C 1.296 0.909 1.552; H 1.312 2.277 3.271; H 0.340 2.834 1.917; H -0.253 1.549 2.954; H 1.650 0.045 2.138; H 2.192 1.325 1.071; C -0.077 0.450 -3.135; C 0.921 0.163 -2.014; H -0.560 1.422 -3.009; H 0.387 0.453 -4.127; H -0.877 -0.297 -3.167; H 1.425 -0.800 -2.189; H 1.719 0.918 -1.999; C -1.174 -2.732 -0.696; C -0.290 -2.166 0.416; H -1.453 -3.778 -0.529; H -2.114 -2.178 -0.797; H -0.676 -2.692 -1.669; H 0.658 -2.713 0.477; H -0.777 -2.279 1.394"}}, {"species": "HF", "name": "hydrogen fluoride", "formula": "HF", "smiles": "F", "spin": "singlet"}, {"species": "ZrEt3F", "name": "triethylfluorozirconium", "formula": "C6H15FZr", "spin": "singlet", "starts_relaxed": {"by the learned potential": 32, "by DFT, until clearly higher": 3}, "in_PBE0-D3(BJ)": {"bonds_to_the_centre": [{"ligand": "Et", "count": 2, "distances_Å": {"Zr–C": 2.221}, "bond_order": 0.86, "relaxed_force_constant_N_per_m": 177, "ligand's_intrinsic_charge_e": -0.37}, {"ligand": "Et", "count": 1, "distances_Å": {"Zr–C": 2.206}, "bond_order": 0.85, "relaxed_force_constant_N_per_m": 192, "ligand's_intrinsic_charge_e": -0.33}, {"ligand": "F", "count": 1, "distances_Å": {"Zr–F": 1.907}, "bond_order": 0.86, "relaxed_force_constant_N_per_m": 362, "ligand's_intrinsic_charge_e": -0.49}], "angles_degrees": {"C–Zr–C": [108, 111], "C–Zr–F": [108, 109, 114]}, "centre's_charge_e": {"intrinsic": 1.56, "Bader": 2.31}, "dipole_moment_D": 2.04, "highest_filled_level_eV": -6.92, "orbital_gap_eV": 6.05, "zero_point_energy_kJ_per_mol": 502.4, "entropy_at_298_K_J_per_mol_K": 501, "strongest_harmonic_infrared_bands_[cm⁻¹,km/mol]": [[534, 72], [645, 171], [3022, 85], [3079, 60], [3096, 63]], "atoms_Å": "Zr 0.000 0.000 0.000; C -1.421 -1.759 -2.270; C -0.612 -0.476 -2.082; H -0.848 -2.643 -1.979; H -2.333 -1.759 -1.667; H -1.731 -1.910 -3.308; H -1.197 0.397 -2.413; H 0.284 -0.488 -2.716; C -0.677 -1.508 2.742; C -0.204 -1.784 1.316; H -1.662 -1.034 2.760; H 0.008 -0.840 3.271; H -0.754 -2.419 3.344; H 0.769 -2.294 1.331; H -0.894 -2.473 0.805; C -2.640 0.776 0.457; C -1.361 1.562 0.757; H -3.421 0.907 1.208; H -2.482 -0.322 0.424; H -3.059 1.041 -0.515; H -1.369 2.555 0.308; H -1.209 1.681 1.835; F 1.834 0.523 -0.011"}}, {"species": "C2H6", "name": "ethane", "formula": "C2H6", "smiles": "CC", "spin": "singlet"}], "run_times": ["search over shapes, conformers and spins, with the learned potential OrbMol-v2, 4 runs (2 to 29 atoms): 10 to 214 s each on 4 vCPUs (AMD EPYC, Intel Xeon).", "PBE0-D3(BJ) relaxations and vibrations, in the DFT code (29 atoms): 427 s on 16 vCPUs (AMD EPYC).", "single points in four functionals, with PBE0's charges and bond orders, in the DFT code (29 atoms): 146 s on 16 vCPUs (AMD EPYC).", "PBE0-D3(BJ) relaxations and vibrations, in the DFT code, 2 runs (2 to 8 atoms): 4 to 12 s each on 4 vCPUs (AMD EPYC).", "single points in four functionals, with PBE0's charges and bond orders, in the DFT code, 2 runs (2 to 8 atoms): 9 to 19 s each on 4 vCPUs (AMD EPYC).", "PBE0-D3(BJ) relaxations and vibrations, in the DFT code (23 atoms): 389 s on 8 vCPUs (AMD EPYC).", "single points in four functionals, with PBE0's charges and bond orders, in the DFT code (23 atoms): 154 s on 8 vCPUs (AMD EPYC).", "PBE0 single points without and with spin–orbit coupling, in the DFT code, 2 runs (23 to 29 atoms): 21 to 24 s each on 8 vCPUs (AMD EPYC).", "CCSD(T) in a triple-zeta basis, and MP2 in a quadruple-zeta one, in the DFT code (29 atoms): 37 s on one H100.", "PBE0 single points without and with spin–orbit coupling, in the DFT code, 2 runs (2 to 8 atoms): 3 to 5 s each on 4 vCPUs (AMD EPYC).", "CCSD(T) in a triple-zeta basis, and MP2 in a quadruple-zeta one, in the DFT code, 2 runs (2 to 8 atoms): 3 to 8 s each on 4 vCPUs (AMD EPYC).", "CCSD(T) in a triple-zeta basis, and MP2 in a quadruple-zeta one, in the DFT code (23 atoms): 429 s on 32 vCPUs (AMD EPYC).", "search for the saddle point, with the learned potential OrbMol-v2 (31 atoms): 1,437 s on 4 vCPUs (AMD EPYC)."]}